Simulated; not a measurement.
{"material": "amorphous SiO₂/largely crystalline HfO₂ with an oxide layer of 50% C and 50% Y", "family": "dipole layers between amorphous silica and largely crystalline hafnia", "design": {"dopant": "Y", "codopant": "C", "share": 50}, "added_cations_1e14_per_cm2": {"C": 3.63, "Y": 3.63}, "method": "Learned potentials made this structure. NEP89 quenched the two films, and PET-MAD relaxed them, and then, with every mass set to 25 u, melted the middle of the stack at 5000 K, held it at 3200 K for 4.5 ps, cooled it to 1400 K in 9 ps and then to 100 K, and relaxed it. r²SCAN at 500 eV (PAW, Γ point, dipole correction) then relaxed it for up to 12 steps, towards 0.12 eV/Å. Atoms tagged 0 stayed where the potentials put them, and those tagged 2 moved as one body. The undoped stacks' and crystalline oxides' values were calculated beforehand in the DFT code, with the same PAW files. A threshold shift is the vacuum step of a blank, which is the same stack with a layer of HfO₂, less this stack's. In trials with C alone, no chain of bonds joined the silica to the hafnia in 12 of 16 cells. The shift of such a cell is that of two separate faces with the oxide between them, and not of a bonded gate stack. About half of the carbon was free CO₂.", "check_against_measurements": "This method missed its check: for six elements, differences between mean shifts were 0.32 V off, where 0.25 was allowed and predicting no change gives 0.44. That supports a large change's direction, and not its size. The other quantities are unchecked. No measured shift was compared for C. Measured with Y alone, in other stacks: −0.14 V for 0.1 nm of its oxide, and −0.22 V for 0.7 nm (Zheng et al., IEEE Transactions on Electron Devices, 2022).", "limits": "There is no silicon channel, gate metal or fixed charge, and the layer was put at the interface by hand. The potentials have no explicit long-range electrostatics. PET-MAD's energies favour large dipoles more than r²SCAN's do, so it probably exaggerates differences between layers. The slab's free faces can set its gap. The melt's height is fixed by an assumed volume for each oxide, which the added thickness mostly repeats.", "note": "This is one small glass. Its step scatters from glass to glass by 0.6 to 1.2 V, depending on the layer, so only the mean of many is a prediction. A state's shares are as the DFT code divides it among the atoms, and another division would give other shares.", "zero_of_the_shifts": "The blank only adds HfO₂ to HfO₂, which should shift nothing, yet its vacuum step lies 0.26 ± 0.05 V from that of the stack with no layer, for an unknown cause. So the zero of these shifts is unsure by about that much, and those from the blank were mostly more negative than the measured ones.", "threshold_shift_of_all_cells_V": {"mean": -0.481, "standard_error": 0.088, "cells": 124, "mean_from_the_stack_with_no_layer": -0.215}, "r2SCAN": {"vacuum_step_hafnia_less_silica_eV": -2.73, "slab_gap_eV": 3.035, "highest_filled_state_shares": {"Si": 0.04, "O": 0.93, "Hf": 0.0, "C": 0.0, "Y": 0.03}, "lowest_empty_state_shares": {"Si": 0.0, "O": 0.39, "Hf": 0.61, "C": 0.0, "Y": 0.0}, "threshold_shift_V": 0.946, "largest_force_left_eV_per_angstrom": 0.135, "dopants": {"C": {"effective_coordination_number": 2.24, "oxygen_bond_angstrom": 1.19, "share_of_its_oxygens_on_Si": 0.0, "share_of_its_oxygens_on_Hf": 0.22}, "Y": {"effective_coordination_number": 4.67, "oxygen_bond_angstrom": 2.216, "share_of_its_oxygens_on_Si": 0.8, "share_of_its_oxygens_on_Hf": 0.13}}, "Si_O_Si_bridges": 43, "oxygens_on_one_Si": 11, "O_O_bonds": 0}, "structure_from_the_learned_potentials": {"cell_angstrom": [10.5, 10.5, 30.0], "elements": "Si Si Si O O Si O Si O O O O O Si O Si O Si O O O Si O O Si O O O O O Si Si Si O Si Si O Si O O O O Si O Si O O O O O Si Si O O O Si Si O O O Si O O Si O O O O O O O O O O Hf O Hf Hf Hf O O Hf O O O O O O Hf Hf O Hf Hf O O Hf Hf O O Hf Hf Hf O O O Hf O Hf O Hf Hf O O O O O Hf O O Hf O O O O O O O O O O Hf O O O O O Hf O O Hf O O O Hf O C Y Y O O O O O O O Y Y C O O C O O O C O", "tags": "0111111110000101010111011111001000110011111001111100000000010000100101112111222211211221122121221212212121112212111211221111212112112221212222211111111111111111111111", "positions_angstrom": [[6.223, 4.49, 6.629], [5.705, 4.156, 9.642], [9.139, 2.273, 11.064], [3.554, 2.902, 11.841], [8.377, 7.204, 10.126], [1.09, 5.828, 10.72], [0.899, 5.144, 9.272], [9.262, 7.404, 11.447], [10.236, 6.107, 11.594], [4.187, 0.811, 5.978], [7.568, 8.087, 6.08], [6.368, 3.982, 8.157], [7.666, 4.291, 5.881], [4.46, 6.043, 13.826], [9.73, 7.758, 7.561], [4.879, 1.799, 11.726], [4.166, 2.169, 8.173], [6.979, 10.448, 12.485], [9.373, 4.705, 7.816], [10.384, 1.441, 11.749], [3.998, 0.872, 12.886], [1.865, 0.757, 15.463], [4.89, 8.663, 6.434], [2.134, 10.194, 14.281], [6.606, 7.652, 12.742], [6.569, 5.46, 10.038], [5.984, 7.562, 11.23], [6.998, 9.987, 10.914], [3.679, 10.112, 8.272], [10.27, 10.38, 7.289], [7.471, 0.115, 9.489], [9.988, 9.17, 8.303], [6.169, 7.696, 6.889], [6.127, 0.39, 8.454], [6.789, 7.036, 9.895], [3.56, 4.466, 11.352], [9.416, 6.224, 5.532], [9.2, 7.764, 6.026], [9.776, 3.46, 10.187], [1.996, 4.812, 11.575], [6.067, 9.183, 13.159], [10.254, 8.67, 11.246], [1.231, 8.746, 10.524], [8.571, 9.499, 8.98], [10.389, 3.931, 8.828], [4.119, 4.638, 9.834], [8.282, 1.456, 9.916], [8.453, 2.924, 12.348], [1.879, 7.247, 10.586], [8.334, 0.001, 13.29], [9.216, 4.729, 6.185], [3.746, 9.859, 6.652], [6.428, 7.874, 8.513], [5.076, 3.48, 6.024], [2.205, 9.547, 6.111], [0.645, 10.102, 5.956], [0.906, 2.618, 6.286], [0.977, 9.071, 8.923], [0.717, 1.18, 5.484], [5.78, 2.895, 10.647], [3.995, 2.358, 6.552], [5.842, 6.102, 6.591], [2.51, 2.918, 6.16], [4.596, 0.791, 8.935], [4.398, 0.773, 10.503], [0.59, 2.769, 7.906], [10.373, 3.712, 5.609], [2.143, 9.749, 11.386], [10.183, 8.895, 5.26], [1.202, 0.143, 16.804], [6.265, 1.381, 12.531], [4.444, 5.323, 12.358], [9.8, 4.658, 22.917], [4.787, 3.186, 20.542], [8.236, 4.752, 19.252], [2.58, 9.179, 19.735], [1.051, 0.522, 23.21], [6.3, 8.431, 24.307], [2.796, 3.184, 24.31], [6.3, 9.905, 22.918], [2.939, 6.173, 18.973], [9.619, 1.954, 20.515], [6.299, 1.932, 22.725], [0.035, 8.96, 19.653], [4.907, 8.266, 19.991], [4.548, 1.888, 24.682], [1.05, 1.893, 24.682], [4.52, 0.631, 21.079], [6.338, 1.796, 20.636], [9.799, 3.186, 24.31], [2.801, 9.908, 22.924], [9.622, 7.533, 20.521], [6.296, 3.183, 24.309], [8.452, 3.131, 15.56], [1.05, 7.141, 24.683], [9.803, 8.435, 24.311], [4.373, 10.018, 19.175], [2.8, 1.935, 22.724], [5.805, 1.108, 18.856], [4.549, 0.521, 23.209], [4.547, 5.769, 23.203], [4.81, 1.663, 17.118], [6.303, 7.181, 22.72], [4.471, 5.992, 21.107], [8.045, 1.888, 24.681], [1.056, 10.442, 18.82], [6.268, 5.578, 19.167], [2.933, 2.102, 20.64], [8.05, 7.138, 24.676], [1.049, 5.774, 23.207], [6.378, 7.062, 20.619], [1.046, 4.335, 24.736], [4.171, 3.549, 17.645], [10.099, 3.798, 19.746], [8.536, 8.852, 17.121], [4.548, 4.329, 24.731], [1.01, 5.121, 19.063], [1.086, 6.419, 20.914], [9.806, 1.937, 22.726], [2.8, 8.433, 24.309], [2.387, 3.853, 19.936], [9.666, 6.218, 18.943], [7.688, 3.797, 17.519], [8.041, 0.736, 21.121], [8.048, 4.33, 24.732], [8.1, 5.84, 21.072], [9.802, 9.907, 22.923], [7.817, 8.326, 20.329], [1.562, 7.92, 17.314], [6.299, 4.655, 22.917], [2.933, 7.378, 20.561], [9.941, 1.071, 18.846], [4.551, 7.136, 24.676], [2.798, 7.184, 22.723], [9.81, 7.187, 22.723], [1.081, 1.094, 20.929], [8.048, 5.77, 23.205], [2.938, 1.104, 18.901], [2.796, 4.657, 22.921], [8.049, 0.519, 23.21], [4.552, 9.578, 24.734], [8.048, 9.579, 24.735], [1.052, 9.583, 24.74], [4.346, 4.698, 19.277], [3.505, 7.323, 13.85], [8.676, 9.868, 16.596], [1.899, 1.284, 12.471], [9.23, 1.788, 13.932], [0.635, 4.761, 14.344], [7.774, 3.122, 20.306], [4.067, 4.981, 14.957], [8.806, 0.4, 16.081], [9.104, 5.801, 14.739], [6.532, 2.318, 16.3], [3.18, 1.702, 15.877], [2.518, 3.872, 15.814], [3.652, 9.232, 12.994], [7.577, 3.088, 16.445], [1.003, 1.925, 14.619], [8.228, 7.574, 12.688], [1.112, 7.835, 16.247], [0.641, 7.73, 15.2], [4.514, 10.167, 17.24], [6.025, 6.62, 13.828], [10.113, 5.295, 14.548], [1.2, 4.686, 17.222]]}, "structure_after_r2SCAN": {"cell_angstrom": [10.5, 10.5, 30.0], "elements": "Si Si Si O O Si O Si O O O O O Si O Si O Si O O O Si O O Si O O O O O Si Si Si O Si Si O Si O O O O Si O Si O O O O O Si Si O O O Si Si O O O Si O O Si O O O O O O O O O O Hf O Hf Hf Hf O O Hf O O O O O O Hf Hf O Hf Hf O O Hf Hf O O Hf Hf Hf O O O Hf O Hf O Hf Hf O O O O O Hf O O Hf O O O O O O O O O O Hf O O O O O Hf O O Hf O O O Hf O C Y Y O O O O O O O Y Y C O O C O O O C O", "tags": "0111111110000101010111011111001000110011111001111100000000010000100101112111222211211221122121221212212121112212111211221111212112112221212222211111111111111111111111", "positions_angstrom": [[6.223, 4.49, 6.629], [5.705, 4.154, 9.632], [9.13, 2.265, 11.03], [3.596, 2.924, 11.852], [8.373, 7.193, 10.128], [1.094, 5.808, 10.723], [0.921, 5.116, 9.28], [9.267, 7.376, 11.444], [10.235, 6.076, 11.581], [4.187, 0.811, 5.978], [7.568, 8.087, 6.08], [6.368, 3.982, 8.157], [7.666, 4.291, 5.881], [4.443, 6.053, 13.747], [9.73, 7.758, 7.561], [4.915, 1.814, 11.726], [4.166, 2.169, 8.173], [6.993, 10.429, 12.461], [9.373, 4.705, 7.816], [10.382, 1.421, 11.681], [4.017, 0.875, 12.865], [1.91, 0.822, 15.281], [4.89, 8.663, 6.434], [2.139, 10.211, 14.153], [6.619, 7.641, 12.742], [6.537, 5.471, 10.04], [5.992, 7.576, 11.233], [6.972, 9.986, 10.891], [3.679, 10.112, 8.272], [10.27, 10.38, 7.289], [7.467, 0.11, 9.47], [9.988, 9.17, 8.303], [6.169, 7.696, 6.889], [6.127, 0.39, 8.454], [6.784, 7.04, 9.89], [3.572, 4.47, 11.316], [9.416, 6.224, 5.532], [9.2, 7.764, 6.026], [9.746, 3.477, 10.18], [2.008, 4.796, 11.586], [6.092, 9.175, 13.16], [10.264, 8.639, 11.244], [1.23, 8.718, 10.506], [8.571, 9.499, 8.98], [10.389, 3.931, 8.828], [4.104, 4.599, 9.789], [8.269, 1.455, 9.896], [8.458, 2.883, 12.342], [1.884, 7.224, 10.58], [8.364, -0.057, 13.24], [9.216, 4.729, 6.185], [3.746, 9.859, 6.652], [6.428, 7.874, 8.513], [5.076, 3.48, 6.024], [2.205, 9.547, 6.111], [0.645, 10.102, 5.956], [0.906, 2.618, 6.286], [0.977, 9.071, 8.923], [0.717, 1.18, 5.484], [5.806, 2.908, 10.655], [3.995, 2.358, 6.552], [5.842, 6.102, 6.591], [2.51, 2.918, 6.16], [4.596, 0.791, 8.935], [4.381, 0.807, 10.501], [0.59, 2.769, 7.906], [10.373, 3.712, 5.609], [2.163, 9.737, 11.325], [10.183, 8.895, 5.26], [1.184, 0.25, 16.603], [6.293, 1.37, 12.531], [4.472, 5.37, 12.265], [9.74, 4.924, 22.637], [4.728, 3.431, 20.288], [8.174, 4.994, 18.962], [2.513, 9.346, 19.362], [0.991, 0.79, 22.93], [6.24, 8.698, 24.026], [2.736, 3.451, 24.029], [6.24, 10.172, 22.637], [2.881, 6.392, 18.675], [9.555, 2.22, 20.244], [6.239, 2.199, 22.444], [-0.041, 9.165, 19.34], [4.842, 8.536, 19.762], [4.488, 2.155, 24.402], [0.99, 2.16, 24.402], [4.469, 0.874, 20.802], [6.278, 2.046, 20.352], [9.74, 3.453, 24.029], [2.741, 10.174, 22.643], [9.561, 7.74, 20.225], [6.237, 3.45, 24.028], [8.766, 3.089, 15.569], [0.99, 7.408, 24.402], [9.743, 8.702, 24.031], [4.3, 10.26, 18.873], [2.74, 2.202, 22.443], [5.755, 1.37, 18.572], [4.49, 0.788, 22.928], [4.487, 6.036, 22.922], [4.915, 1.875, 16.775], [6.243, 7.448, 22.44], [4.414, 6.231, 20.826], [7.986, 2.155, 24.4], [0.978, 10.684, 18.59], [6.21, 5.818, 18.888], [2.884, 2.339, 20.362], [7.991, 7.405, 24.396], [0.989, 6.041, 22.926], [6.31, 7.308, 20.326], [0.986, 4.602, 24.455], [4.23, 3.664, 17.439], [10.035, 4.058, 19.512], [8.288, 8.516, 16.659], [4.488, 4.596, 24.45], [0.96, 5.334, 18.769], [1.03, 6.653, 20.647], [9.746, 2.204, 22.445], [2.74, 8.7, 24.029], [2.342, 4.084, 19.656], [9.621, 6.436, 18.649], [7.674, 4.008, 17.247], [7.978, 0.996, 20.849], [7.988, 4.597, 24.451], [8.039, 6.084, 20.795], [9.742, 10.174, 22.642], [7.763, 8.55, 20.033], [1.502, 7.83, 16.565], [6.239, 4.922, 22.637], [2.878, 7.593, 20.259], [9.886, 1.348, 18.582], [4.491, 7.403, 24.395], [2.738, 7.451, 22.442], [9.75, 7.454, 22.443], [1.014, 1.324, 20.683], [7.988, 6.036, 22.924], [2.849, 1.3, 18.67], [2.737, 4.924, 22.64], [7.99, 0.786, 22.929], [4.492, 9.845, 24.454], [7.988, 9.846, 24.454], [0.992, 9.85, 24.459], [4.298, 4.906, 18.977], [3.48, 7.327, 13.781], [8.458, 9.611, 16.326], [1.942, 1.284, 12.274], [9.298, 1.72, 13.85], [0.37, 4.803, 14.23], [7.705, 3.371, 20.012], [4.007, 4.942, 14.814], [8.635, 0.219, 16.013], [8.951, 5.86, 15.0], [6.667, 2.49, 15.953], [3.181, 1.81, 15.697], [2.345, 3.896, 15.498], [3.686, 9.228, 12.907], [7.726, 3.198, 16.246], [1.064, 1.994, 14.427], [8.238, 7.527, 12.696], [0.977, 7.892, 15.529], [0.415, 7.926, 14.515], [4.569, 10.377, 16.966], [6.007, 6.616, 13.819], [9.896, 5.327, 14.622], [1.144, 4.74, 16.984]]}, "run_times": ["melt and quench of 2 cells with the learned potential PET-MAD, 64 runs (166 atoms): 2,106 to 6,745 s each on 4 vCPUs (AMD EPYC, Intel Xeon).", "r²SCAN relaxation, 125 runs (166 atoms): 161 to 999 s each on 16 vCPUs (AMD EPYC, Intel Xeon).", "HSE06 single point, 4 runs (166 atoms): 435 to 1,223 s each on 16 vCPUs (AMD EPYC, Intel Xeon)."]}